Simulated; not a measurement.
{"formula": "MgCr3(SO4)6", "space_group": "R3", "property": "band gap and magnetic moments under pressure", "method": {"name": "r²SCAN+U (U = 1 eV on Cr), from cells of slightly less and more volume with the shape and atoms relaxed, at 0 K", "program": "dft", "known_error": "In our tests of r²SCAN on nine mostly stiff crystals without moments, the gap's dE/d ln V was on average 1.0 eV from the measured one and its dE/dP 7 meV per GPa, though a soft crystal's error per GPa can be many times that, and those tests say nothing of a magnet's slopes."}, "notes": ["The remaining notes are on the crystal's structure and ground state.", "In our tests on oxides, the gap in r²SCAN with a U missed measured ones by 0.5 eV on average, and was about as often too wide as too narrow.", "r²SCAN+U can choose the wrong magnetic order, or give one to a crystal that really has none."], "caution": "The crystal's structure or ground state is in some doubt; see the notes after the results.", "structure": {"cell": {"a": 8.18, "c": 22.025}, "sites": [["Mg", "3a", 0, 0, -0.0008], ["Cr", "3a", 0, 0, 0.2084], ["Cr", "3a", 0, 0, 0.4956], ["Cr", "3a", 0, 0, 0.7027], ["S", "9b", -0.0002, 0.709, 0.102], ["S", "9b", 0.0543, 0.3782, 0.2696], ["O", "9b", 0.0456, 0.8302, 0.4442], ["O", "9b", 0.0801, 0.851, 0.0548], ["O", "9b", 0.085, 0.8617, 0.7523], ["O", "9b", 0.141, 0.6881, 0.8268], ["O", "9b", 0.1452, 0.4626, 0.2112], ["O", "9b", 0.1604, 0.4705, 0.9319], ["O", "9b", 0.1809, 0.4258, 0.6167], ["O", "9b", 0.2025, 0.4466, 0.3182]], "relaxed_in": "r²SCAN+U (U = 1 eV on Cr)", "starting_structure": "a calculated one from the Materials Project"}, "values": {"gap_slope_with_pressure_meV_per_GPa": 33.5, "gap_slope_with_log_volume_eV": -1.94, "least_direct_gap_slope_with_log_volume_eV": -2.16, "log_moment_slope_with_log_volume": 0.25, "hydrostatic_bulk_modulus_GPa": 58.1}, "ground_state": {"method": "r²SCAN+U", "program": "dft", "energy_above_hull_meV_per_atom": 16, "band_gap_eV": 0.08, "magnetic_order": "ferromagnetic"}, "notes_on_the_results": {"notes": ["With 1% less and more volume (steps of 0.01 in ln V), and the shape and atoms relaxed, in the same magnetic order, the pressure changes by +0.60 and −0.56 GPa, which is a bulk modulus of 58.1 GPa. Each 1% of volume changes a by 0.37% and c by 0.26%.", "The r²SCAN+U gap changes by +19 meV when squeezed and by −19 meV when stretched, so dE/d ln V is −1.94 eV and dE/dP is 33.5 meV per GPa.", "The least direct gap changes by +22 meV when squeezed and by −22 meV when stretched, so its dE/d ln V is −2.16 eV and its dE/dP is 37.1 meV per GPa.", "The integral of the spin density's size, which is 0.26 μB per atom, changes by −0.25% when squeezed and by +0.25% when stretched, so d ln m/d ln V is 0.25. The net moment doesn't change.", "The remaining notes are on the crystal's structure and ground state.", "The Cr ions lie on a symmetry axis and, by a rough count from the net moment, may have their d level partly filled, and no run started from a Jahn–Teller distortion that alternates from ion to ion. So r²SCAN+U could have missed a gap that needs such a distortion, or an order of the orbitals or charges."]}, "run_times": {"this_property": ["r²SCAN+U relaxation in a fixed cell, 5 runs (34 atoms, 6×6×6 k-mesh, spin-polarised): from 83 s (2 steps) to 3.8 min (7 steps) on 16 vCPUs (AMD EPYC), summing to 12 min.", "r²SCAN+U single point with band energies, 3 runs (34 atoms, 6×6×6 k-mesh, bands at 91 k-points, spin-polarised): 67 to 92 s each on 16 vCPUs (AMD EPYC), summing to 4.2 min.", "Together these used 4.3 vCPU-hours."]}}